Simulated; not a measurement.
{"formula": "SrNiPdGa5", "space_group": "Imm2", "property": "relaxed structure and formation energy", "method": {"name": "r²SCAN", "program": "dft", "known_error": "On alloys and other crystals with few anions or none in our tests, it missed measured formation enthalpies by 0.05 eV per atom and volumes by 1.5% on average. Its competing phases and elements may have used any of our builds. Put on one zero, their energies agreed within 0.13 meV per atom in nine of ten, but about one magnetic run in fifty ended in another state."}, "notes": ["A learned potential took the relaxation's first steps, and DFT finished it. No distortion of lower symmetry was looked for, except any that an order of spins or orbitals brings, so the crystal may be unstable against one.", "The hull is built from a list of measured and predicted phases of these elements, in the same method. Most of those were relaxed by a learned potential and then loosely by DFT, which in a few left the potential's cell as it was.", "In our tests the cohesive energies of 22 transition metals missed by 0.4 eV per atom on average, and a compound carries its elements' errors in proportion.", "The states at the Fermi level are averaged over about 0.1 eV.", "A label such as Ga1 counts that element's sites, in the structure's order.", "Our list of phases has no other structure of this formula, so none was compared."], "values": {"formation_energy_eV_per_atom": -0.509, "energy_above_hull_meV_per_atom": 49, "cohesive_energy_eV_per_atom": 3.6, "band_gap_eV": 0.0, "states_at_fermi_level_per_eV_per_atom": 0.25, "unenhanced_sommerfeld_coefficient_mJ_per_K2_per_mol_of_atoms": 0.59, "density_g_per_cm3": 6.93, "volume_Å3_per_atom": 18.0, "magnetic_order": "none", "dimensions_of_bonding": 3, "is_polar": true, "nearest_neighbours_Å": {"Ni–Ga": 2.26, "Pd–Ga": 2.4, "Sr–Ga": 3.31}, "neighbours": {"Sr": "14 Ga at 3.31 to 3.74 Å, 2 Ni at 3.32 Å and 2 Pd at 3.34 Å", "Ni": "7 Ga (1 at 2.26, 2 at 2.40 and 4 at 2.54 Å) and 2 Sr at 3.32 Å", "Pd": "7 Ga (1 at 2.40, 2 at 2.51 and 4 at 2.61 Å) and 2 Sr at 3.34 Å", "Ga1": "1 Ni at 2.26 Å, 1 Pd at 2.40 Å (Ni–Ga–Pd 180°), 8 Ga (4 at 2.84 and 4 at 2.96 Å) and 2 Sr at 3.57 Å", "Ga2": "1 Pd at 2.51 Å, 2 Ni at 2.54 Å, 6 Ga at 2.62 to 3.09 Å and 3 Sr (2 at 3.41 and 1 at 3.65 Å)", "Ga3": "1 Ni at 2.40 Å, 2 Pd at 2.61 Å, 6 Ga at 2.88 to 3.09 Å and 3 Sr (2 at 3.31 and 1 at 3.74 Å)"}, "lowest_mixture_of_other_formulas": [{"formula": "SrPdGa3", "space_group": "Cmcm", "share_of_atoms": 0.469, "formation_energy_eV_per_atom": -0.659, "structure_is_from": "the Materials Project"}, {"formula": "Ni2Ga3", "space_group": "P-3m1", "share_of_atoms": 0.312, "formation_energy_eV_per_atom": -0.426, "structure_is_from": "the Materials Project"}, {"formula": "SrGa4", "space_group": "I4/mmm", "share_of_atoms": 0.156, "formation_energy_eV_per_atom": -0.479, "structure_is_from": "the Materials Project"}, {"formula": "PdGa", "space_group": "P2_13", "share_of_atoms": 0.062, "formation_energy_eV_per_atom": -0.656, "structure_is_from": "the Materials Project"}], "energy_above_that_mixture_meV_per_atom": 49}, "structure": {"cell": {"a": 4.058, "b": 7.131, "c": 9.953}, "sites": [["Sr", "2a", 0, 0, 0], ["Ni", "2b", 0, 0.5, 0.2354], ["Pd", "2b", 0, 0.5, 0.7667], ["Ga", "2b", 0, 0.5, 0.0079], ["Ga", "4d", 0, 0.1836, 0.6572], ["Ga", "4d", 0, 0.2017, 0.3469]], "relaxed_in": "r²SCAN", "before_relaxation": {"source": "a calculated one from the Open Quantum Materials Database", "space_group": "Imm2", "cell": {"a": 4.077, "b": 7.261, "c": 9.982}, "sites": [["Sr", "2a", 0, 0, 0], ["Ni", "2b", 0, 0.5, 0.2388], ["Pd", "2b", 0, 0.5, 0.7651], ["Ga", "2b", 0, 0.5, 0.0085], ["Ga", "4d", 0, 0.1839, 0.6578], ["Ga", "4d", 0, 0.2012, 0.3487]]}}, "notes_on_the_results": {"notes": ["The formation energy is relative to fcc Sr (ferromagnetic in r²SCAN, unlike the real metal; the moments lower that metal by about 8 meV per Sr atom), ferromagnetic fcc Ni, fcc Pd (ferromagnetic in r²SCAN, unlike the real metal; the moments lower that metal by about 10 meV per Pd atom) and α-Ga.", "No lower state came from starting with parallel or opposed spins."]}, "run_times": {"relaxation_and_ground_state": ["The learned potential PET-OMat, first guess at the structure, which DFT may not use (8 atoms): 13 s on 4 vCPUs (AMD EPYC).", "r²SCAN single point, 7 runs (8 atoms): from 21 s (288 k-points, light settings) to 51 s (640 k-points) on 4 vCPUs (Intel Xeon), summing to 3.5 min.", "r²SCAN single point, 4 runs (16 atoms, spin-polarised, light settings): from 15 s (144 k-points) to 26 s (160 k-points) on 16 vCPUs, summing to 84 s.", "r²SCAN relaxation, 2 runs (8 atoms): 11 s (640 k-points, 4 steps) and 21 s (288 k-points, 6 steps) on 16 vCPUs.", "r²SCAN single point with band energies (8 atoms, 288 k-points, bands at 244 k-points): 9 s on 16 vCPUs (AMD EPYC).", "Together these used 48 vCPU-minutes."]}}